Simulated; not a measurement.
{"formula": "SrNiO3", "space_group": "P6_3/mmc", "property": "refractive index and optical absorption", "method": {"name": "r²SCAN+U by independent particles, moved to HSE06's gap, without excitons, local fields, phonons or spin–orbit coupling", "program": "dft", "known_error": "In our test on pyrite, in which so large a shift was set by d levels, this method put the edge of absorption over 1 eV too high."}, "notes": ["The onsets share the error of HSE06's gap. In our tests on eight compounds of Cr, Fe, Co or Ni without moments, HSE06's gap was always wider than the measured one, by 0.5 to 2.3 eV, about as much as it lay above plain r²SCAN's.", "The remaining notes are on the crystal's structure and ground state.", "In a compound of low-spin Fe, Co or Ni without moments, the gap in r²SCAN+U can be too wide as well as too narrow."], "caution": "Some of these results are doubtful; see the notes after them.", "values": {"refractive_index_at_long_wavelengths": 2.38, "electronic_permittivity": 5.68, "refractive_index_at_589_nm": 2.56, "refractive_index_at_589_nm_by_polarisation": {"across c": 2.46, "along c": 2.76}, "birefringence_at_long_wavelengths": 0.255, "birefringence_at_589_nm": 0.304, "abbe_number": 9.4, "onset_of_direct_absorption_at_1_per_μm_eV": 3.44, "onset_above_band_gap_eV": 0.41, "onset_of_direct_absorption_at_10_per_μm_eV": 3.66, "direct_absorption_at_589_nm_per_μm": 0, "efficiency_of_an_ideal_solar_cell_0.5_μm_thick_by_direct_absorption_percent": 1.4}, "structure": {"cell": {"a": 5.379, "c": 4.734}, "sites": [["Sr", "2c", "1/3", "2/3", 0.25], ["Ni", "2a", 0, 0, 0], ["O", "6h", 0.8459, 0.6918, 0.25]], "relaxed_in": "r²SCAN+U (U = 2.4 eV on Ni)", "starting_structure": "a calculated one from the Materials Cloud three-dimensional crystals database, as copied in the data set Massive Atomic Diversity"}, "ground_state": {"method": "r²SCAN+U", "program": "dft", "energy_above_hull_meV_per_atom": 17, "magnetic_order": "none"}, "notes_on_the_results": {"notes": ["The shift to HSE06's gap, of 1.25 eV, is probably set by d or f levels. It would then be false for the other transitions, and this spectrum far from the real one.", "Every transition is moved up by 1.25 eV, which makes the least direct gap 3.20 eV, as in HSE06. The band gap in HSE06 is 3.03 eV, and without phonons nothing is absorbed between the two.", "The transition across r²SCAN+U's least direct gap, at Γ, is forbidden or nearly so: its Kane energy 2|p|²/m is under 0.01 eV. The first transition at that point whose mean Kane energy is 1 eV or more lies 2.51 eV higher.", "The polarisations' onsets lie close together: their spread, from where one reaches 1 per μm to where all do, is 0.03 eV.", "Up to 10 eV, the mean ε₂, smoothed, has peaks of 19 at 4.0 eV and 9.0 at 5.2 eV.", "Sunlight (AM1.5G) offers 1.7 mA/cm² above the band gap of 3.03 eV, of which a film 500 nm thick on a mirror, with no reflection at its front, absorbs 0.6. With only the radiative loss of a perfect absorber with that gap, a film's efficiency would be 1.4%.", "If this gap lies between the filled and the empty d levels of Ni, HSE06 may overstate it, since in pyrite it sets such levels over 1 eV farther apart than GW does (Zhang and Jiang, 2021, Front. Chem. 9, 747972). The onsets would then be too high, and the index too low.", "The remaining notes are on the crystal's structure and ground state.", "The crystal lies 17 meV per atom above another structure of this formula, one from our own calculations in space group Pnma."]}, "run_times": {"this_property": ["HSE06 single point with band energies (10 atoms, 5×5×5 k-mesh, bands at 2 k-points): 25 s on 16 vCPUs (AMD EPYC).", "r²SCAN+U single point with independent-particle optics, 2 runs (10 atoms, 392 k-points): 14 s (1 k-point for the optics, 35 empty bands) and 4.4 min (48 empty bands) on 4 vCPUs (AMD EPYC).", "Together these used 25 vCPU-minutes."]}}